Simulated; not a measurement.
{"formula": "MgWO4", "space_group": "P2/c", "property": "a first look at the phonon spectrum and its stability", "method": {"name": "harmonic phonons in a learned potential, starting from the crystal as relaxed in r²SCAN", "program": "the learned potential PET-OMAD", "settings": {"potential": "PET-OMAD"}, "run_in": "PET-OMAD", "by_quantity": ["standard entropy: PET-OMAD, harmonic, on a structure that the potential relaxed and DFT didn't, at 298 K", "heat capacity: PET-OMAD, harmonic, at constant volume, on a structure that the potential relaxed and DFT didn't, at 298 K", "highest phonon at Γ without LO–TO splitting: PET-OMAD, harmonic, on a structure that the potential relaxed and DFT didn't"], "in_general": "The potential, and not DFT, relaxes the crystal. Force constants come from moving each atom in a supercell. A potential has no electric fields or spins, so the LO–TO splitting is missing. In PET-MAD, 14 of 217 non-magnetic crystals known at room temperature have imaginary modes, and nine in ten of the stable ones' entropies lie within 8% of measured ones (CRC Handbook; Robie and Hemingway, 1995). The potential gives the forces, and no DFT is run. Our own scripts relax the crystal, and find the force constants and frequencies at the calculated wavevectors. phonopy interpolates, and the scripts sum over its modes."}, "notes": ["Dispersion: every mode's frequency in cm⁻¹ along three lines from Γ, in the reciprocal axes of the conventional cell, up to the wave that doubles the primitive cell. A point with * is interpolated."], "caution": "Some of these results are doubtful; see the notes after them.", "structure": {"cell": {"a": 4.685, "b": 5.687, "c": 4.923, "beta": 90.5}, "sites": [["Mg", "2e", 0, 0.1712, 0.25], ["W", "2f", 0.5, 0.6827, 0.25], ["O", "4g", 0.243, 0.1229, 0.5995], ["O", "4g", 0.284, 0.3925, 0.0634]], "relaxed_in": "r²SCAN", "starting_structure": "a measured one from the Crystallography Open Database"}, "values": {"has_no_imaginary_phonon_by_a_learned_potential": true, "lowest_optical_phonon_at_Γ_(negative_if_imaginary)_by_a_learned_potential_in_cm⁻¹": 97, "highest_phonon_at_Γ_without_the_LO_shift_by_a_learned_potential_in_cm⁻¹": 897, "lowest_phonon_among_the_waves_that_double_the_cell_(negative_if_imaginary)_by_a_learned_potential_in_cm⁻¹": 44, "most_imaginary_phonon_(negative_or_0_if_there_is_none)_by_a_learned_potential_in_cm⁻¹": 0, "top_of_the_phonon_spectrum_by_a_learned_potential_in_cm⁻¹": 910, "mean_phonon_frequency_by_a_learned_potential_in_cm⁻¹": 396, "ratio_of_the_lowest_phonon_gap's_upper_edge_to_its_lower_(1_if_there_is_no_gap)_by_a_learned_potential": 1.03, "zero-point_energy_by_a_learned_potential_in_meV_per_atom": 73.6, "vibrational_entropy_at_298_K_by_a_learned_potential_in_J/(K·mol_of_atoms)": 17.6, "harmonic_heat_capacity_at_298_K_by_a_learned_potential_in_J/(K·mol_of_atoms)": 18.2}, "notes_on_the_results": {"notes": ["Harmonic phonons in the learned potential PET-OMAD, which learned PBEsol, from moving each atom in a supercell at least 13 Å across. The potential itself relaxed the crystal, to 10.96 Å³ per atom, and every value here is for that structure, which DFT didn't relax. The potential has no electric fields, so a polar insulator's LO–TO splitting is missing, and the top of its spectrum may be too low.", "Stability: no mode is imaginary at the wavevectors that were calculated. Between them the interpolation dips to 21i cm⁻¹ in a few modes, which is probably its own error.", "At Γ the optical modes are at 97, 145, 172, 187, 200, 238, 255, 258, 260, 269, 283, 293, 297, 321, 331, 346, 349, 353, 390, 396, 429, 456, 494, 498, 534, 564, 664, 671, 698, 774, 798, 849 and 897 cm⁻¹. The whole spectrum's top is 910 cm⁻¹.", "On the zone's boundary, where a wave doubles the cell, the lowest mode at each point is 44 cm⁻¹ at q = (0, 1/2, 0), 81 cm⁻¹ at q = (1/2, 0, 0), 86 cm⁻¹ at q = (1/2, 1/2, 0), 88 cm⁻¹ at q = (0, 0, 1/2), 96 cm⁻¹ at q = (0, 1/2, 1/2), 96 cm⁻¹ at q = (1/2, 0, 1/2) and 97 cm⁻¹ at q = (1/2, 1/2, 1/2). The softest has 81% of its kinetic energy on W and 11% on O, and moves the atoms mostly along a. W moves furthest. Here q is in the reciprocal axes of the conventional cell.", "Branches, with each element's share of their kinetic energy: 28 from 0 to 549 cm⁻¹ (59% O, 21% Mg, 20% W); 8 from 564 to 910 cm⁻¹ (94% O). The gap between them is 15 cm⁻¹ wide, and the frequency of its upper edge is 1.03 times that of its lower edge.", "The mean frequency is 396 cm⁻¹. By element it is 295 for Mg, 190 for W and 473 for O. At 298 K the root-mean-square displacement along one axis, averaged over all directions, is 0.089 Å for Mg, 0.074 Å for W and 0.089 Å for O. No displacement here counts as a value, and each may be far off, since they rest on the longest waves, which the interpolation makes too soft.", "The zero-point energy is 73.6 meV per atom, and the vibrational free energy, with it, is 50 meV per atom at 298 K, −30 at 600 K and −190 at 1000 K. At 298 K the entropy is 17.6 and the heat capacity at constant volume 18.2 J/(K·mol of atoms), which is 73% of 3R. These leave out anharmonicity, thermal expansion and any part of the electrons or spins.", "Along (ζ, 0, 0), ζ = 0: 0 (×3), 97, 145, 172, 187, 200, 238, 255, 258, 260, 269, 283, 293, 297, 321, 331, 346, 349, 353, 390, 396, 429, 456, 494, 498, 534, 564, 664, 671, 698, 774, 798, 849, 897; ζ = 1/4*: 35, 67, 95, 103, 144, 177, 208, 212, 224, 254, 258, 259, 275, 285, 297, 306, 318, 322, 334, 360, 371, 398, 418, 432, 457, 479, 505, 539, 603, 672, 679, 688, 776, 822, 864, 898; ζ = 1/2: 81, 82, 86, 132, 149, 179, 204, 206, 225, 252, 257, 258, 260, 278, 297, 298, 302, 331, 331, 348, 380, 402, 432, 447, 451, 461, 502, 542, 619, 678, 679, 680, 760, 867, 874, 896.", "Along (0, ζ, 0), ζ = 0: as above; ζ = 1/4*: 7i, 49, 78, 94, 152, 157, 192, 217, 249, 256, 257, 261, 273, 276, 285, 306, 310, 346, 355, 362, 376, 386, 395, 432, 447, 494, 515, 537, 567, 666, 697, 714, 770, 796, 868, 906; ζ = 1/2: 44, 76, 92, 115, 141, 161, 196, 224, 251, 258, 263, 264, 267, 282, 284, 290, 315, 339, 370, 374, 379, 390, 394, 438, 441, 486, 528, 542, 569, 666, 701, 755, 770, 792, 899, 908.", "Along (0, 0, ζ), ζ = 0: as above; ζ = 1/4*: 14, 49, 91, 111, 146, 162, 185, 196, 231, 248, 259, 264, 272, 279, 305, 317, 324, 338, 341, 351, 377, 377, 407, 430, 456, 481, 508, 535, 646, 664, 681, 697, 788, 804, 864, 885; ζ = 1/2: 88 (×2), 122 (×2), 152 (×2), 210 (×2), 227 (×2), 250 (×2), 272 (×2), 320 (×2), 327 (×2), 349 (×2), 364 (×2), 432 (×2), 464 (×2), 524 (×2), 670 (×2), 704 (×2), 823 (×2), 873 (×2)."], "on_the_method": {"caveats": ["Stability: no mode is imaginary at the wavevectors that were calculated. Between them the interpolation dips to 21i cm⁻¹ in a few modes, which is probably its own error."]}}, "run_times": {"this_calculation": ["The learned potential PET-OMAD, relaxation, and finite-displacement phonons in a supercell (192 atoms, 72 displacements): 54 s on 4 vCPUs (AMD EPYC).", "phonopy, phonon spectrum and thermal properties from given force constants (12 atoms): 2 s on 4 vCPUs (AMD EPYC).", "phonopy, phonon dispersion from given force constants (12 atoms): 1 s on 4 vCPUs (AMD EPYC).", "Together these used 3.8 vCPU-minutes."]}}